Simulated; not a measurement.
{"formula": "Sr5Ca3Mn7TiO24", "space_group": "Cm", "property": "relaxed structure and formation energy", "method": {"name": "r²SCAN+U (U = 1.7 eV on Mn and 1.4 eV on Ti)", "program": "dft", "known_error": "On oxides and halides with a U in our tests, it missed measured formation enthalpies by 0.03 eV per atom and volumes by 1% on average. Its competing phases and elements may have used any of our builds. Put on one zero, their energies agreed within 0.13 meV per atom in nine of ten, but about one magnetic run in fifty ended in another state."}, "notes": ["The hull is built from a list of measured and predicted phases of these elements, in the same method. Most of those were relaxed by a learned potential and then loosely by DFT, which in a few left the potential's cell as it was.", "The energies of the metals with a U, and of O₂, F₂ and Cl₂, each have a shift that is fitted to measured formation enthalpies.", "A label such as Sr1 counts that element's sites, in the structure's order.", "The formation energy is relative to fcc Sr (ferromagnetic in r²SCAN, unlike the real metal; the moments lower that metal by about 8 meV per Sr atom), fcc Ca, Mn's fitted energy, Ti's fitted energy and O₂'s fitted energy.", "In our tests on oxides, the gap in r²SCAN with a U missed measured ones by 0.5 eV on average, and was about as often too wide as too narrow.", "r²SCAN+U can choose the wrong magnetic order, or give one to a crystal that really has none."], "caution": "Some of these results are doubtful; see the notes after them.", "structure": {"cell": {"a": 10.765, "b": 10.693, "c": 7.544, "beta": 90.03}, "sites": [["Sr", "2a", 0, 0, 0], ["Sr", "2a", -0.0008, 0, 0.4981], ["Sr", "2a", 0.4967, 0, -0.0005], ["Sr", "4b", 0.2462, 0.2492, 0.0004], ["Ca", "2a", 0.4945, 0, 0.4972], ["Ca", "4b", 0.2486, 0.247, 0.4974], ["Mn", "2a", 0.2481, 0, 0.2522], ["Mn", "2a", 0.2481, 0, 0.7458], ["Mn", "2a", 0.7457, 0, 0.2513], ["Mn", "4b", 0.4978, 0.2489, 0.2521], ["Mn", "4b", 0.4976, 0.2491, 0.7458], ["Ti", "2a", 0.7454, 0, 0.7453], ["O", "2a", 0.2661, 0, 0.9993], ["O", "2a", 0.2283, 0, 0.4988], ["O", "2a", 0.7202, 0, 0.4945], ["O", "2a", 0.7673, 0, 0.0034], ["O", "4b", 0.1196, 0.3735, 0.7687], ["O", "4b", 0.1212, 0.3754, 0.2262], ["O", "4b", 0.123, 0.1252, 0.2333], ["O", "4b", 0.1232, 0.1251, 0.7654], ["O", "4b", 0.3693, 0.3714, 0.2797], ["O", "4b", 0.373, 0.1243, 0.2797], ["O", "4b", 0.373, 0.1243, 0.7179], ["O", "4b", 0.3721, 0.3705, 0.7218], ["O", "4b", 0.5267, 0.2448, 0.4986], ["O", "4b", 0.4772, 0.2516, 0.9996]], "relaxed_in": "r²SCAN+U (U = 1.7 eV on Mn and 1.4 eV on Ti)", "before_relaxation": {"source": "a calculated one from the Materials Project", "space_group": "Cm", "cell": {"a": 10.922, "b": 10.92, "c": 7.719, "beta": 90.01}, "sites": [["Sr", "2a", 0, 0, 0], ["Sr", "2a", 0.0002, 0, 0.4972], ["Sr", "2a", 0.4973, 0, 0.0002], ["Sr", "4b", 0.2486, 0.2486, 0.0002], ["Ca", "2a", 0.4966, 0, 0.4968], ["Ca", "4b", 0.2488, 0.2481, 0.4968], ["Mn", "2a", 0.2491, 0, 0.2501], ["Mn", "2a", 0.2491, 0, 0.7471], ["Mn", "2a", 0.7481, 0, 0.2497], ["Mn", "4b", 0.4986, 0.2495, 0.25], ["Mn", "4b", 0.4985, 0.2496, 0.7469], ["Ti", "2a", 0.7476, 0, 0.7456], ["O", "2a", 0.2489, 0, 0.9986], ["O", "2a", 0.2512, 0, 0.4986], ["O", "2a", 0.7469, 0, 0.4954], ["O", "2a", 0.7483, 0, 0.0017], ["O", "4b", 0.1219, 0.3736, 0.7447], ["O", "4b", 0.1237, 0.3752, 0.254], ["O", "4b", 0.1249, 0.1263, 0.2517], ["O", "4b", 0.1248, 0.1264, 0.7456], ["O", "4b", 0.3722, 0.3738, 0.2518], ["O", "4b", 0.3738, 0.1249, 0.254], ["O", "4b", 0.3739, 0.125, 0.7432], ["O", "4b", 0.3743, 0.3725, 0.746], ["O", "4b", 0.4986, 0.2474, 0.4989], ["O", "4b", 0.4987, 0.2498, 0.9984]]}}, "values": {"formation_energy_eV_per_atom": -2.629, "energy_above_hull_meV_per_atom": 38, "band_gap_eV": 0.97, "density_g_per_cm3": 5.26, "volume_Å3_per_atom": 10.86, "magnetic_order": "ferrimagnetic", "kind_of_order_is_decided_in_this_method": false, "net_moment_μB_per_formula_unit": 3.0, "dimensions_of_bonding": 3, "is_polar": true, "nearest_neighbours_Å": {"Mn–O": 1.86, "Ti–O": 1.91, "Ca–O": 2.39, "Sr–O": 2.47}, "neighbours": {"Sr1, Sr2, Sr3 and Sr4": "12 O at 2.47 to 3.00 Å [SrO₁₂ cuboctahedron]", "Ca1": "12 O at 2.43 to 2.87 Å [CaO₁₂ cuboctahedron]", "Ca2": "11 O at 2.39 to 2.82 Å [1 more O at 2.99 Å]", "Mn1, Mn2, Mn3, Mn4 and Mn5": "6 O at 1.86 to 1.93 Å [MnO₆ octahedron]", "Ti": "6 O at 1.91 to 1.96 Å [TiO₆ octahedron]", "O1 and O14": "2 Mn at 1.92 to 1.93 Å (167 to 168° apart) and 4 Sr at 2.48 to 2.90 Å", "O2": "2 Mn at 1.87 Å (167° apart), 1 Sr at 2.47 Å and 3 Ca (2 at 2.65 and 1 at 2.87 Å)", "O3": "1 Mn at 1.86 Å, 1 Ti at 1.91 Å (Mn–O–Ti 163°), 3 Ca (1 at 2.43 and 2 at 2.72 Å) and 1 Sr at 3.00 Å", "O4": "1 Mn at 1.88 Å, 1 Ti at 1.96 Å (Mn–O–Ti 166°) and 4 Sr (1 at 2.51, 2 at 2.69 and 1 at 2.91 Å)", "O5": "1 Mn at 1.86 Å, 1 Ti at 1.92 Å (Mn–O–Ti 169°), 2 Sr at 2.57 and 2.58 Å and 2 Ca at 2.80 and 2.82 Å", "O6": "2 Mn at 1.89 and 1.90 Å (168° apart), 2 Sr at 2.55 and 2.56 Å and 2 Ca at 2.80 and 2.82 Å", "O7, O8 and O9": "2 Mn at 1.90 to 1.93 Å (167 to 171° apart), 3 Sr at 2.56 to 2.89 Å and 1 Ca at 2.48 to 2.76 Å", "O10 and O11": "2 Mn at 1.90 Å (167° apart), 2 Ca at 2.48 to 2.51 Å and 2 Sr at 2.83 to 2.86 Å", "O12": "1 Mn at 1.88 Å, 1 Ti at 1.95 Å (Mn–O–Ti 169°), 1 Ca at 2.53 Å and 3 Sr (1 at 2.58, 1 at 2.82 and 1 at 2.87 Å)", "O13": "2 Mn at 1.89 Å (161° apart), 2 Ca at 2.39 and 2.64 Å and 1 Sr at 2.75 Å"}, "shortest_distances_of_other_pairs_Å": {"Ca–Mn": 3.22, "Sr–Mn": 3.26, "Ca–Ti": 3.28, "Sr–Ti": 3.29, "Mn–Mn": 3.72, "Mn–Ti": 3.73, "Ca–Ca": 3.74, "Sr–Ca": 3.75, "Sr–Sr": 3.76}, "lowest_mixture_of_other_formulas": [{"formula": "SrMnO3", "space_group": "C222_1", "share_of_atoms": 0.375, "formation_energy_eV_per_atom": -2.551, "structure_is_from": "the Materials Project"}, {"formula": "Sr2MnTiO6", "space_group": "Fm-3m", "share_of_atoms": 0.25, "formation_energy_eV_per_atom": -3.01, "structure_is_from": "the Materials Project"}, {"formula": "Ca2Mn3O8", "space_group": "C2/m", "share_of_atoms": 0.244, "formation_energy_eV_per_atom": -2.432, "structure_is_from": "the Materials Project"}, {"formula": "Ca2MnO4", "space_group": "I4_1/acd", "share_of_atoms": 0.131, "formation_energy_eV_per_atom": -2.784, "structure_is_from": "the Materials Project"}], "energy_above_that_mixture_meV_per_atom": 38}, "notes_on_the_results": {"notes": ["DFT reaches this structure both by itself and after a learned potential has taken the relaxation's first steps. No distortion of lower symmetry was looked for, except any that an order of spins or orbitals brings, so the crystal may be unstable against one.", "Through its 12 O, each Sr shares faces with 2 to 6 Sr, 0 to 4 Ca, 7 Mn and 1 Ti, and corners with 4 to 8 Sr and 4 to 8 Ca. Through its 12 O, Ca1 shares faces with 2 Sr, 4 Ca, 7 Mn and 1 Ti, and corners with 12 Sr. Through its 11 O, Ca2 shares faces with 4 Sr, 2 Ca, 5 Mn and 1 Ti, edges with 2 Mn, and corners with 8 Sr and 2 Ca. Through its 6 O, each Mn shares faces with 5 Sr and 2 to 3 Ca, an edge with 0 to 1 Ca, and corners with 4 to 6 Mn (Mn–O–Mn 161 to 171°) and 0 to 2 Ti. Through its 6 O, Ti shares faces with 5 Sr and 3 Ca, and corners with 6 Mn.", "No other structure of this formula was found to lie lower.", "The magnetic order is undecided, since the lowest states are too close to rank with confidence.", "Occupations of the d shells' natural orbitals, out of 1 for each spin, with U = 1.7 eV on Mn and 1.4 eV on Ti: Mn1, majority 0.99 × 3, 0.46, 0.45 and minority 0.31 × 2, 0.16 × 3; Mn2, majority 0.99 × 3, 0.46, 0.45 and minority 0.31 × 2, 0.17, 0.16 × 2; Mn3, majority 0.99 × 3, 0.46, 0.45 and minority 0.32, 0.30, 0.16 × 2, 0.15; Mn4, majority 0.99 × 3, 0.46 × 2 and minority 0.31 × 2, 0.16 × 3. Other sites are left out.", "Whether the band gap is direct is left open, since the calculated cell is nearly 4 copies of a smaller one, whose bands it folds together."]}, "run_times": {"relaxation_and_ground_state": ["The learned potential PET-OMat, first guess at the structure, which DFT may not use (40 atoms): 16 s on 4 vCPUs (AMD EPYC).", "r²SCAN+U single point, 79 runs: from 15 s (40 atoms, 30 k-points, spin-polarised, light settings) to 5.1 min (80 atoms, 48 k-points, spin-polarised) on 16 vCPUs, summing to 83 min.", "r²SCAN+U search for the lowest filling of the orbitals, 2 runs (40 atoms, 8 k-points, spin-polarised, light settings): 6.0 to 6.8 min each on 4 vCPUs (Intel Xeon).", "r²SCAN+U relaxation, 4 runs (spin-polarised): from 1.7 min (40 atoms, 48 k-points, 6 steps) to 3.0 min (80 atoms, 24 k-points, 6 steps) on 16 vCPUs (Intel Xeon), summing to 8.7 min.", "r²SCAN+U single point with band energies, 2 runs (40 atoms, 96 k-points, spin-polarised): 2.6 min (bands at 43 k-points) and 4.0 min (bands at 106 k-points) on 16 vCPUs (Intel Xeon).", "Together these used 27 vCPU-hours."]}}